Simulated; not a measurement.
{"formula": "La2RhIrGa4", "space_group": "Amm2", "property": "electric field gradients and quadrupole couplings", "method": {"name": "r²SCAN", "program": "dft", "known_error": "These runs use's own PAW data, which differ from the ground state's."}, "notes": ["The gradients are for atoms at rest. Vzz is the tensor's principal value of largest size. A coupling is the size of eQVzz/h, for the isotope's tabulated quadrupole moment Q (Stone, IAEA, INDC(NDS)-0833, 2021). A site's number counts its element's sites in the structure's order.", "Spin–orbit coupling is left out, which can move the gradients at and beside Ir. In our tests it moved some heavy elements' by next to nothing, and Bi's in Bi₂Se₃ by over half."], "values": {"sites": {"La1": {"Vzz_1e21_V_per_m2": 9.98, "asymmetry": 0.28, "isotope": "139La", "quadrupole_coupling_size_MHz": 49.7, "highest_NQR_line_MHz": 10.6}, "La2": {"Vzz_1e21_V_per_m2": 13.0, "asymmetry": 0.7, "isotope": "139La", "quadrupole_coupling_size_MHz": 64.7, "highest_NQR_line_MHz": 13.1}, "Rh": {"Vzz_1e21_V_per_m2": 11.4, "asymmetry": 0.2}, "Ir": {"Vzz_1e21_V_per_m2": 25.6, "asymmetry": 0.44, "Vzz_axis": "along c (towards a neighbouring La)", "isotope": "191Ir", "quadrupole_coupling_size_MHz": 506, "highest_NQR_line_MHz": 261}, "Ga1": {"Vzz_1e21_V_per_m2": 6.55, "asymmetry": 0.11, "isotope": "69Ga", "quadrupole_coupling_size_MHz": 27.1, "highest_NQR_line_MHz": 13.6}, "Ga2": {"Vzz_1e21_V_per_m2": 6.73, "asymmetry": 0.23, "isotope": "69Ga", "quadrupole_coupling_size_MHz": 27.8, "highest_NQR_line_MHz": 14.0}}}, "structure": {"cell": {"a": 7.283, "b": 4.229, "c": 10.521}, "sites": [["La", "2a", 0, 0, 0], ["La", "2b", 0.5, 0, 0.1254], ["Rh", "2a", 0, 0, 0.271], ["Ir", "2b", 0.5, 0, 0.8496], ["Ga", "4c", 0.1944, 0, 0.7217], ["Ga", "4c", 0.3043, 0, 0.4016]], "relaxed_in": "r²SCAN", "starting_structure": "a calculated one from the Open Quantum Materials Database"}, "ground_state": {"method": "r²SCAN", "program": "dft", "energy_above_hull_meV_per_atom": 52, "magnetic_order": "none"}, "notes_on_the_results": {"notes": ["By Löwdin's projections in the DFT code, Ir's d orbitals hold 8.09 electrons, and dxy + dx²−y² − (dxz + dyz)/2 − dz² is −0.02, with z along the axis of Vzz. These counts move charge from anions to cations, so they compare only between sites with like neighbours, and to about 0.03 electron. A positive imbalance makes Vzz more positive, but uneven p orbitals, which aren't counted, often outweigh it.", "The gradient at Ir is less sure than the known error says.", "At La1, La2, Rh, Ga1 and Ga2, a coarser mesh of k-points may change the gradient by up to a quarter, or by 0.04 × 10²¹ V/m² where it is small."]}, "run_times": {"this_property": ["r²SCAN single point with electric field gradients (8 atoms, 2,520 k-points): 3.7 min on 4 vCPUs (Intel Xeon).", "r²SCAN single point with electric field gradients on a coarser k-mesh as a check (8 atoms, 1,344 k-points): 2.4 min on 4 vCPUs (Intel Xeon).", "r²SCAN single point (8 atoms, 540 k-points): 69 s on 4 vCPUs (Intel Xeon).", "Together these used 29 vCPU-minutes."]}}